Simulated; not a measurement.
{"formula": "Cs2V5O13", "space_group": "I4mm", "property": "surface energy and band edges", "of": {"face": "(1 0 1)", "terminations": ["half a plane of O, with O at 0.97 Å beneath it as cut", "half a plane of O, with 2 O at 1.03 Å and V at 1.39 Å beneath it as cut"]}, "method": {"name": "r²SCAN+U (U = 1 eV on V) on a slab", "program": "dft", "known_error": "Magnets with a gap are untested, and on ten faces of other crystals ionisation energies were on average 0.8 eV too low in r²SCAN and 0.4 eV off in HSE06, and up to 1.7 and 1.1 too low. No slab in those tests had a U."}, "notes": ["The slab was started in the crystal's magnetic order, and no other was tried at the face.", "The band edges are the crystal's own, and leave out the face's states in the gap, which either side may hold.", "The moments are sizes, for each element's outermost atoms, however deep those lie. Each is within a sphere whose radius is about 0.4 of its atom's shortest bond, so a change in that bond at the face changes the value by that alone.", "The cut leaves half of one plane on each side, and a face that ends in a whole plane can have very different values.", "The cut breaks 10.9 Cs–O (3.15 to 3.62 Å) and 3.6 V–O (1.70 to 1.94 Å) bonds per nm², for the two new faces together.", "The slab's two sides differ, so its energy and stress are their means, and any pair of numbers is in the order of the terminations.", "The slab is bare and stoichiometric. A learned potential (PET-OMat) chose its cut and starting positions, from which r²SCAN+U relaxed it, with its middle held. A reconstruction may have been missed.", "The remaining notes are on the crystal's structure and ground state.", "r²SCAN+U can choose the wrong magnetic order, or give one to a crystal that really has none.", "A U can give moments to a compound with one d electron that really has none, as it does the metal SrVO₃, and VO₂, whose ions really pair."], "caution": "Some of these results are doubtful; see the notes after them.", "structure": {"cell": {"a": 7.812, "c": 11.732}, "sites": [["Cs", "4b", 0, 0.5, 0], ["V", "2a", 0, 0, 0.1046], ["V", "8c", 0.2228, 0.2228, 0.7512], ["O", "2a", 0, 0, 0.9687], ["O", "8c", 0.17, 0.17, 0.1477], ["O", "8c", 0.2147, 0.2147, 0.3745], ["O", "8d", 0.2666, 0, 0.7333]], "relaxed_in": "r²SCAN+U (U = 1 eV on V)", "starting_structure": "a calculated one from the Materials Project", "slab": {"atoms": 120, "thickness_A": 19.5, "surface_cell": {"a": 8.06, "b": 13.67, "gamma": 92.0}}}, "values": {"mean_surface_energy_J_per_m2": 0.46, "ionisation_energy_eV": [5.62, 6.82], "electron_affinity_eV": [4.16, 5.36], "filled_surface_states_above_valence_top_eV": 0.52, "empty_surface_states_below_conduction_bottom_eV": 0.12, "mean_tensile_surface_stress_averaged_over_directions_N_per_m": 0.2, "outer_atoms_move_out_from_slab_middle_A": [{"O": {"least": -0.84, "greatest": 0.18}}, {"O": -0.2}], "moment_within_spheres_of_topmost_atoms_μB": [{"V": {"least": 0, "greatest": 0.61}}, {"V": 0.0}], "their_moment_within_spheres_in_the_crystal_μB": [{"V": 0.03}, {"V": 0.61}]}, "ground_state": {"method": "r²SCAN+U", "program": "dft", "energy_above_hull_meV_per_atom": 0, "magnetic_order": "antiferromagnetic"}, "notes_on_the_results": {"notes": ["Those differ slightly, which adds to the error of any difference between the runs, and can by itself fail a check.", "Relaxing moves O atoms by up to 1.5 Å, so the values are of a face that has rearranged, and may no longer end as it was cut.", "A calculation of the band edges in HSE06 failed.", "In the slab's middle, the orbitals that have a U started from the crystal's own filling. Near its faces they went on from a thinner slab's, which had started from that too. The free atoms were slightly shaken. Some or all of the outer V ions ended in another filling than the crystal's. The outer ions' other fillings weren't searched, and one may lie lower."]}, "run_times": {"this_property": ["The learned potential PET-OMat, first guess at the structure, which DFT may not use (40 atoms): 9 s on 4 vCPUs (Intel Xeon).", "The learned potential PET-OMat, screening and relaxations of candidate slabs, 6 runs: from 2.3 min (at most 96 atoms, 1 face) to 14 min (at most 200 atoms, 7 faces) on 16 vCPUs, summing to 36 min.", "r²SCAN+U single point, with its SCF unconverged, 3 runs (120 atoms, spin-polarised, cell with vacuum): from 21 min (4 k-points) to 4.4 h (25 k-points) on 32 vCPUs (Intel Xeon), summing to 7.6 h.", "r²SCAN+U single point (120 atoms, 4 k-points, spin-polarised, cell with vacuum): 74 min on 32 vCPUs (Intel Xeon).", "r²SCAN+U single point, 16 runs (spin-polarised): from 20 s (40 atoms, 18 k-points) to 16 min (120 atoms, 6 k-points, cell with vacuum) on 16 vCPUs, summing to 70 min.", "r²SCAN+U single point, 2 runs (120 atoms, 25 k-points, spin-polarised, cell with vacuum): 29 to 44 min each on 32 vCPUs (Intel Xeon).", "r²SCAN+U single point (40 atoms, 3×3×3 k-mesh, spin-polarised): 31 s on 4 vCPUs (AMD EPYC 9R45).", "r²SCAN+U single point, out of memory (120 atoms, 25 k-points, spin-polarised, cell with vacuum): 25 s on 32 vCPUs (Intel Xeon).", "r²SCAN+U relaxation in a fixed cell, 6 runs (spin-polarised): from 1.9 min (40 atoms, 24 k-points, 6 steps) to 13 min (120 atoms, 6 k-points, cell with vacuum, 10 steps) on 16 vCPUs (Intel Xeon), summing to 38 min.", "r²SCAN+U relaxation in a fixed cell (40 atoms, 3×3×3 k-mesh, spin-polarised, 6 steps): 7 s on one H100 GPU.", "r²SCAN+U single point with band energies, 3 runs (spin-polarised): from 28 s (40 atoms, 16 k-points, bands at 1 k-point) to 6.3 min (120 atoms, 12 k-points, bands at 17 k-points, cell with vacuum) on 16 vCPUs, summing to 8.8 min.", "HSE06 single point with band energies (40 atoms, 16 k-points, bands at 3 k-points, spin-polarised): 2.9 min on 32 vCPUs (Intel Xeon).", "HSE06 single point (40 atoms, 4 k-points, spin-polarised, cell with vacuum): 34 min on 16 vCPUs (Intel Xeon).", "HSE06 single point, unfinished (80 atoms, 4 k-points, spin-polarised, cell with vacuum): 15 h on 32 vCPUs (Intel Xeon).", "Together these used 853 vCPU-hours and 7 s of an H100.", "These runs were for 6 cuts of its faces together."]}}